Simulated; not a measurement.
{"formula": "Ca6Se5S", "space_group": "C2/m", "property": "Seebeck coefficient against doping and temperature", "of": {"carriers": "electrons"}, "method": {"name": "Boltzmann equation at a constant relaxation time, on HSE06's bands with spin–orbit coupling, as our own script fitted them to its levels and r²SCAN's", "program": "The DFT code and BoltzTraP2 26.3.1", "known_error": "In our only tests with gaps over 1 eV in r²SCAN, on three oxides and TiCoSb, whose gaps reach 2.2 eV, it fell short of all 14 measured coefficients, typically by a third."}, "notes": ["BoltzTraP2 interpolated the bands from 447 k-points that symmetry leaves distinct, and misses further points near the edges by about 1 meV.", "Each mass is that of one parabolic band with as many electrons and the same conductivity or Seebeck coefficient.", "The values without an axis are for grains of all orientations side by side. In so low a symmetry the axes are the conductivity's principal ones, which are found anew at each doping and temperature.", "While one sign of carrier conducts, the coefficient depends on how the relaxation time changes with energy, and not on its length. The second set of values has scattering in proportion to the density of states, which in doped crystals missed measurements by more, nearly always falling short, and sometimes had the wrong sign.", "The highest power factor is sought among the dopings of 10¹⁷ to 10²¹ per cm³ that give the coefficient the carriers' own sign, and leave the Fermi level within 0.5 eV of the gap.", "Doping only moves the Fermi level in the static crystal's bands, which is crude at 10²¹ per cm³. Phonon drag and polarons are left out, and whether the crystal can be so doped or so heated isn't calculated.", "The remaining notes are on the crystal's structure and ground state.", "The gap in r²SCAN+rVV10 is typically 20 to 30% too narrow, by our tests."], "structure": {"cell": {"a": 7.19, "b": 12.452, "c": 7.188, "beta": 109.48}, "sites": [["Ca", "4i", 0.2551, 0, 0.7468], ["Ca", "8j", 0.246, 0.3364, 0.7471], ["Se", "2a", 0, 0, 0], ["Se", "4g", 0, 0.3324, 0], ["Se", "4h", 0, 0.1667, 0.5], ["S", "2d", 0, 0.5, 0.5]], "relaxed_in": "r²SCAN+rVV10", "starting_structure": "a calculated one from the Alexandria database"}, "values": {"net_doping_per_cm3": [1e+18, 1e+19, 1e+20, 1e+21], "seebeck_coefficient_microvolt_per_K": {"300 K": [-488, -293, -120, -28], "600 K": [-579, -382, -193, -54], "900 K": [-631, -433, -240, -80]}, "seebeck_coefficient_with_scattering_by_density_of_states_microvolt_per_K": {"300 K": [-437, -245, -88, -14], "600 K": [-531, -335, -153, -30], "900 K": [-584, -386, -197, -49]}, "seebeck_coefficient_by_axis_microvolt_per_K": {"best conducting": {"300 K": [-488, -292, -119, -28], "600 K": [-578, -381, -192, -60], "900 K": [-631, -433, -241, -86]}, "second": {"300 K": [-488, -293, -120, -29], "600 K": [-579, -382, -194, -50], "900 K": [-631, -433, -239, -80]}, "third": {"300 K": [-490, -294, -121, -27], "600 K": [-581, -383, -195, -54], "900 K": [-632, -434, -241, -74]}}, "conductivity_over_relaxation_time_1e18_per_ohm_m_s": {"300 K": [0.073, 0.73, 7.2, 67], "600 K": [0.072, 0.72, 7.1, 66], "900 K": [0.07, 0.7, 7.0, 64]}, "conductivity_over_relaxation_time_by_axis_1e18_per_ohm_m_s": {"best conducting": {"300 K": [0.075, 0.75, 7.4, 68], "600 K": [0.073, 0.73, 7.2, 68], "900 K": [0.071, 0.71, 7.1, 67]}, "second": {"300 K": [0.074, 0.73, 7.2, 68], "600 K": [0.072, 0.72, 7.1, 65], "900 K": [0.071, 0.71, 7.0, 64]}, "third": {"300 K": [0.071, 0.71, 7.1, 65], "600 K": [0.07, 0.7, 7.0, 65], "900 K": [0.07, 0.69, 6.9, 63]}}, "fermi_level_above_the_conduction_band_bottom_eV": {"300 K": [-0.08, -0.02, 0.07, 0.36], "600 K": [-0.22, -0.1, 0.04, 0.35], "900 K": [-0.38, -0.2, 0.0, 0.34]}, "conductivity_mass_in_electron_masses": {"300 K": [0.39, 0.39, 0.39, 0.42], "600 K": [0.39, 0.39, 0.4, 0.43], "900 K": [0.4, 0.4, 0.4, 0.44]}, "seebeck_mass_in_electron_masses": {"300 K": [0.96, 0.96, 0.97, 0.93], "600 K": [0.97, 0.97, 0.98, 0.92], "900 K": [0.97, 0.97, 0.97, 0.93]}, "highest_power_factor_over_relaxation_time_1e10_W_per_m_K2_s": {"300 K": 10, "600 K": 29, "900 K": 50}, "doping_at_that_power_factor_per_cm3": {"300 K": 9e+19, "600 K": 2e+20, "900 K": 4e+20}, "seebeck_coefficient_at_that_power_factor_microvolt_per_K": {"300 K": -128, "600 K": -136, "900 K": -144}, "gap_of_these_bands_eV": 2.88}, "ground_state": {"method": "r²SCAN+rVV10", "program": "dft", "energy_above_hull_meV_per_atom": 5, "magnetic_order": "none"}, "notes_on_the_results": {"notes": ["The bands are r²SCAN's, corrected by a fit to HSE06's own levels at 38 k-points. Near the edges the fit misses a point that is left out of it by about 5 meV, on average.", "The bands have a gap of 2.88 eV, against a gap of 2.39 eV in r²SCAN with spin–orbit coupling.", "Within 0.3 eV of their bottom, the conduction bands have minima at the zone-boundary point k = (0.5, 0.5, −0.5) (2 valleys) and at the zone-boundary point k = (0, 1, 0) (one valley). Here k is in the reciprocal axes of the conventional cell. Valleys with a barrier of under 15 meV between them count as one."]}, "run_times": {"this_property": ["r²SCAN single point, 2 runs (12 atoms): 11 s (36 k-points) and 24 s (135 k-points) on 4 vCPUs (AMD EPYC).", "r²SCAN single point with band energies (12 atoms, 36 k-points, bands at 84 k-points): 16 s on 16 vCPUs (AMD EPYC).", "r²SCAN single point with band energies, 2 runs (12 atoms, 36 k-points): 19 s (bands at 23 k-points) and 24 s (bands at 34 k-points) on 4 vCPUs (AMD EPYC).", "r²SCAN+SOC single point with band energies, 8 runs (12 atoms, 36 k-points): from 15 s (bands at 8 k-points) to 74 s (bands at 95 k-points) on 16 vCPUs (AMD EPYC), summing to 6.1 min.", "Gaussian-process model of a hybrid's correction to the bands, 3 runs: 2 s each on 4 vCPUs (AMD EPYC), summing to 6 s.", "HSE06+SOC single point with band energies, 3 runs (12 atoms, 18 k-points, light settings): from 61 s to 81 s (both of those: bands at 9 k-points) on 32 vCPUs (AMD EPYC), summing to 3.4 min.", "BoltzTraP2, band interpolation and Boltzmann transport (12 atoms, 9 bands, 447 irreducible k-points): 6 s on 4 vCPUs (AMD EPYC).", "BoltzTraP2, band interpolation and search for valleys (12 atoms, 9 bands, 447 irreducible k-points): 4 s on 4 vCPUs (AMD EPYC).", "Together these used 3.6 vCPU-hours."]}}